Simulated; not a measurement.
{"formula": "Sr2Ag4AlSn3", "space_group": "P-4m2", "property": "Mössbauer parameters", "of": {"nucleus": "119Sn"}, "method": {"name": "r²SCAN", "program": "dft", "known_error": "In our tests its isomer shifts missed 27 measured ones by 0.12 mm/s on average, and its splittings were typically a quarter off, and too large for tin(II)."}, "notes": ["The parameters are for atoms at rest. Velocities are for the γ ray of 23.87 keV. The splitting has the sign of eQVzz, for the excited level's tabulated quadrupole moment Q of −132 mb (Stone, IAEA, INDC(NDS)-0833, 2021). A site's number counts its element's sites in the structure's order.", "The isomer shift is against CaSnO₃ or SnO₂, from the density at the nucleus by a straight line that is fitted to the measured shifts of 27 sites. How well it ranks similar crystals hasn't been tested.", "Spin–orbit coupling is left out, which can move the gradients at and beside Sn. In our tests it moved some heavy elements' by next to nothing, and Bi's in Bi₂Se₃ by over half."], "values": {"sites": {"Sn1": {"isomer_shift_mm_per_s": 1.93, "quadrupole_splitting_mm_per_s": 0.76, "Vzz_1e21_V_per_m2": -9.19, "asymmetry": 0, "Vzz_axis": "along c"}, "Sn2": {"isomer_shift_mm_per_s": 1.93, "quadrupole_splitting_mm_per_s": -0.18, "Vzz_1e21_V_per_m2": 2.17, "asymmetry": 0.02, "Vzz_axis": "along c (towards a neighbouring Ag)"}}, "mean_isomer_shift_mm_per_s": 1.93}, "structure": {"cell": {"a": 4.559, "c": 11.75}, "sites": [["Sr", "2g", 0, 0.5, 0.2473], ["Ag", "1a", 0, 0, 0], ["Ag", "1b", 0.5, 0.5, 0], ["Ag", "2g", 0, 0.5, 0.631], ["Al", "1c", 0.5, 0.5, 0.5], ["Sn", "1d", 0, 0, 0.5], ["Sn", "2g", 0, 0.5, 0.8635]], "relaxed_in": "r²SCAN", "starting_structure": "a calculated one from the Alexandria database"}, "ground_state": {"method": "r²SCAN", "program": "dft", "energy_above_hull_meV_per_atom": 42, "magnetic_order": "none"}, "notes_on_the_results": {"notes": ["At Sn2, a coarser mesh of k-points changes the quadrupole splitting by 0.01 mm/s.", "By Löwdin's projections, Sn1's valence shell holds 1.43 s and 2.97 p electrons, of which the p orbital along the axis of Vzz holds 1.12 electrons, and the two across it 0.93 each on average; Sn2's valence shell holds 1.46 s and 3.21 p electrons, of which the p orbital along the axis of Vzz holds 1.04 electrons, and the two across it 1.09 each on average. These counts move charge from anions to cations, so they compare only between sites with like neighbours, and to about 0.03 electron. In our tests an imbalance of under 0.2 electron followed the gradient poorly. In a few test crystals an s electron was worth about +3.6 mm/s of shift, and a p electron −0.4."]}, "run_times": {"this_property": ["r²SCAN single point with electric field gradients, 2 runs (10 atoms): 17 s (768 k-points) and 28 s (1,620 k-points) on 16 vCPUs (AMD EPYC).", "r²SCAN single point (10 atoms, 384 k-points): 49 s on 4 vCPUs (AMD EPYC).", "Together these used 15 vCPU-minutes."]}}